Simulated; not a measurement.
{"formula": "C12H12AgK5N2O22S4", "space_group": "P-1", "property": "point defect", "of": {"defect": "O vacancy", "site": ["O", "2i", 0.4295, 0.2184, 0.4192]}, "method": {"name": "r²SCAN+rVV10 supercell at one k-point, searched from several starting structures in PBEsol, corrected for its size, and set against HSE06's band edges", "program": "VASP 6.6.1, with our DFT code for the band edges and the permittivity, and pydefect 0.10.1 for the correction", "known_error": "Seven anion vacancies' levels were 0.6 eV from measured ones on average; formation energies were 0.5 eV off for Schottky and Frenkel pairs, nearly all in halides, and a like calculation of neutral oxygen vacancies was 0.8 eV off."}, "notes": ["Only the nearest neighbours are listed, so longer bonds may be left out.", "The remaining notes are on the crystal's structure and ground state.", "r²SCAN+rVV10 puts Cu's and Ag's filled d levels too high, so such a compound's gap is typically 0.8 to 1.5 eV too narrow, and can close."], "caution": "Some of these results are doubtful; see the notes after them.", "values": {"stable_charges": null, "transition_levels": null, "formation_energy_with_fermi_level_at_valence_band_top_eV": null, "formation_energy_with_fermi_level_in_mid_gap_eV": null}, "structure": {"cell": {"a": 6.926, "b": 8.982, "c": 11.032, "alpha": 87.51, "beta": 84.58, "gamma": 77.68}, "sites": [["K", "1a", 0, 0, 0], ["K", "2i", 0.2406, -0.0082, 0.5296], ["K", "2i", 0.4131, 0.1178, 0.1944], ["Ag", "1c", 0, 0.5, 0], ["C", "2i", 0.2253, 0.5409, 0.598], ["C", "2i", 0.2182, 0.595, 0.7129], ["C", "2i", 0.3231, 0.3906, 0.5721], ["C", "2i", 0.312, 0.501, 0.805], ["C", "2i", 0.4054, 0.282, 0.6657], ["C", "2i", 0.3957, 0.3513, 0.7833], ["O", "2i", 0.0404, 0.1662, 0.3484], ["O", "2i", 0.0427, 0.2494, 0.1346], ["O", "2i", 0.0843, 0.808, 0.3645], ["O", "2i", 0.116, 0.593, 0.1596], ["O", "2i", 0.2158, 0.874, 0.7748], ["O", "2i", 0.2653, 0.4427, 0.3713], ["O", "2i", 0.3065, 0.8355, 0.1282], ["O", "2i", 0.3601, 0.1193, 0.9252], ["O", "2i", 0.4295, 0.2184, 0.4192], ["O", "2i", 0.4786, 0.1429, 0.651], ["O", "2i", 0.4625, 0.3327, 1.0111], ["N", "2i", 0.3388, 0.3485, 0.4488], ["H", "2i", 0.2057, 0.5106, 0.1981], ["H", "2i", 0.1706, 0.8392, 0.2981], ["H", "2i", 0.1577, 0.6136, 0.526], ["H", "2i", 0.0598, 0.7144, 0.335], ["H", "2i", 0.192, 0.6721, 0.1377], ["H", "2i", 0.3209, 0.5467, 0.8935], ["S", "2i", 0.0789, 0.7766, 0.7529], ["S", "2i", 0.4816, 0.2337, 0.9078]], "relaxed_in": "r²SCAN+rVV10", "starting_structure": "a measured one from the Crystallography Open Database"}, "ground_state": {"method": "r²SCAN+rVV10", "program": "our DFT code", "energy_above_hull_meV_per_atom": 274, "magnetic_order": "none"}, "notes_on_the_results": {"notes": ["Charges from +2 to −2 were calculated, in a supercell of 116 atoms whose images lie 10.1 Å apart. There, at one mean-value k-point, away from Γ, VASP relaxed ten defect structures with PBEsol, and then, with r²SCAN+rVV10, the best at each charge that the defect held. A relaxation stops, often at its first step in the second functional, once it is predicted to gain under 4 meV more in the first or 8 meV in the second, and that gain is counted. One that runs out of steps may have up to 50 meV left. The size correction (after Kumagai and Oba) uses a static permittivity of 4.9 to 7.4 by axis. Of three sites it is on the one that is lowest at a charge of 0, by 1.13 and 1.56 eV in PBEsol. Its other charges were started only there, and on another site its levels may differ. Of the eleven sites that O has, only three were calculated.", "The band edges are HSE06's, by our DFT code, 2.9 eV apart. Aligned by the mean electrostatic potential, HSE06's valence-band top lies 0.41 eV below r²SCAN+rVV10's, and its conduction-band bottom 0.38 eV above r²SCAN+rVV10's, whose gap is 2.07 eV with the supercell's settings. Unless it is said below, a deep level stays put while those edges move, so its depth changes by that edge's shift.", "The defect's levels aren't settled, since at a charge of +2, +1 and −1 a run didn't finish or didn't settle.", "The study goes on without counting those runs of the defect, so none of the numbers below is settled. That leaves no calculated state at a charge of +2, though one there may be stable. It may lie far lower, so any formation energy below may be far too high, and any charge beyond those that were calculated is a guess. As the Fermi level rises through the gap, the defect's charge goes from +1 to 0. (+1/0) lies 0.44 eV above the valence-band top and 2.41 eV below the conduction-band bottom.", "At a charge of 0, its nearest N (at first 1.24 Å away) moves about 0.2 Å inwards. At a charge of +1, with one unpaired electron and 84% of the atoms' spin on one O and one N, one H atom nearby moves 1.2 Å, and then has 1 O at 0.98 Å.", "Formation energy, not settled: −0.57 eV with the Fermi level in mid-gap (−1.01 eV at the valence-band top and −0.57 eV at the conduction-band bottom), with a chemical potential, counted from the element at 0 K, of −2.08 eV for O, in equilibrium with elemental C, solid CO₂ from the Materials Project, solid H₂O from the Materials Project and solid NH₄HCO₃ from the Materials Project. By these energies the crystal can't form from H₂, N₂ and O₂ at 1000 K and 1 bar (−0.71 eV for H, −1.03 eV for N and −1.10 eV for O), so, of the growths that its competing phases allow, the one that needs the least of those gases is taken, whether or not it is the best. Where the energy is below zero, the defect would form until it had moved the Fermi level. These energies put the crystal 274 meV per atom above its competing phases of other formulas, so it is taken as level with them, which narrows the chemical potentials' range or fixes them.", "At a charge of +1 the defect can capture an electron from the conduction-band bottom, which frees 2.41 eV. Its luminescence isn't settled, since its levels aren't, so these numbers are only for information. The atoms then move, by 6.3 amu^½ Å in mass-weighted distance, and give 1.12 eV to phonons, so the emission peaks at 1.29 eV. Of that relaxation, 0.31 eV is the correction for the cell's size, mostly for the ions' polarisation beyond it. The motion and its forces are only those within the cell. By the forces that set off that motion, the phonons' mean energy is 97 meV, and so the Huang–Rhys factor is 11. That makes the band 0.78 eV wide at half its height in the cold, and 0.79 eV at 300 K. The two states' parabolas cross 0.38 eV up, which is the classical barrier to capture without light. Any error in HSE06's gap passes into these energies.", "At a charge of +1 and −1 at least one starting structure didn't settle, or rearranged the whole cell, and is left out.", "The remaining notes are on the crystal's structure and ground state.", "Its volume ends 8% smaller than in the measured structure from which it began."]}, "run_times": {"this_property": ["Our DFT code, r²SCAN single point, 2 runs (58 atoms): 11 s (18 k-points) and 31 s (72 k-points) on 16 vCPUs (AMD EPYC).", "Our DFT code, r²SCAN single point with band energies, 3 runs (58 atoms): from 22 s (18 k-points, bands at 32 k-points) to 41 s (18 k-points, bands at 96 k-points) on 16 vCPUs, summing to 87 s.", "Our DFT code, HSE06 single point with band energies (58 atoms, 18 k-points, bands at 2 k-points): 6.9 min on 32 vCPUs (AMD EPYC).", "Our DFT code, r²SCAN DFPT Γ-point phonons, permittivity and Born charges with their ground state (58 atoms, 24 k-points, further k-points of its own for the field's response): 6.9 min on 16 vCPUs (AMD EPYC).", "pydefect, finite-size charge corrections, 9 runs: 2 to 4 s each on 4 vCPUs, summing to 24 s.", "Its runs, timed or not, include those on the perfect crystal, and any on an element, but not those behind its hull of competing phases."]}}